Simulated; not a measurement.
{"formula": "Ag3TaTe2Se2", "space_group": "Cmm2", "property": "refractive index and optical absorption", "method": {"name": "r²SCAN+rVV10 by independent particles, moved to HSE06's gap, without excitons, local fields, phonons or spin–orbit coupling", "program": "dft", "known_error": "In our tests on 54 crystals with direct gaps over 1.2 eV, it missed the refractive index measured below the gap by 3% on average, while Abbe numbers were about a quarter too high, and absorption near the edge was often only half the measured."}, "notes": ["If p, d or f levels of Te form a band edge, spin–orbit coupling mixes them, which can brighten a weak or forbidden transition, though not one that parity forbids, and can shrink the spread between polarisations.", "The onsets share the error of HSE06's gap. In our tests on nine compounds of Cu with an early transition metal, HSE06 was usually too wide, by 0.3 eV on average, and in two such oxides of Ag it was within 0.25.", "Coordinates of k are in the reciprocal axes of the conventional cell.", "The remaining notes are on the crystal's structure and ground state.", "r²SCAN+rVV10 puts Cu's and Ag's filled d levels too high, so such a compound's gap is typically 0.6 to 1.1 eV too narrow, and can close."], "caution": "Some of these results are doubtful; see the notes after them.", "values": {"refractive_index_at_long_wavelengths": 2.6, "electronic_permittivity": 6.75, "refractive_index_at_589_nm": 2.91, "refractive_index_at_589_nm_by_polarisation": {"along a": 3.01, "along b": 2.86, "along c": 2.87}, "birefringence_at_long_wavelengths": 0.066, "birefringence_at_589_nm": 0.148, "abbe_number": null, "onset_of_direct_absorption_at_1_per_μm_eV": 2.51, "onset_above_band_gap_eV": 0.54, "onset_of_direct_absorption_at_10_per_μm_eV": 2.82, "direct_absorption_at_589_nm_per_μm": 0, "efficiency_of_an_ideal_solar_cell_0.5_μm_thick_by_direct_absorption_percent": 9.2}, "structure": {"cell": {"a": 8.58, "b": 9.116, "c": 6.233}, "sites": [["Ag", "2a", 0, 0, 0], ["Ag", "4c", 0.25, 0.25, 0.4907], ["Ta", "2a", 0, 0, 0.4968], ["Te", "4d", 0.26, 0, 0.2484], ["Se", "4e", 0, 0.2191, 0.7258]], "relaxed_in": "r²SCAN+rVV10", "starting_structure": "a calculated one, made by putting other elements into a structure from the Materials Project or the Crystallography Open Database and relaxing it with the learned potential PET-OMat"}, "ground_state": {"method": "r²SCAN+rVV10", "program": "dft", "energy_above_hull_meV_per_atom": 73, "magnetic_order": "none"}, "notes_on_the_results": {"notes": ["Every transition is moved up by 0.53 eV, which makes the least direct gap 2.49 eV, as in HSE06. The band gap in HSE06 is 1.97 eV, and without phonons nothing is absorbed between the two.", "The transition across r²SCAN+rVV10's least direct gap, at a point near k = (0, 1, 0.21), is forbidden or nearly so: its Kane energy 2|p|²/m is under 0.01 eV. The first transition at that point whose mean Kane energy is 1 eV or more lies 0.33 eV higher.", "Some polarisation reaches 1 per μm at 2.49 eV, and at 2.69 eV all of them do, a spread of 0.20 eV. By axis, it is first reached at 2.49 eV along a, 2.64 eV along b and 2.69 eV along c.", "Up to 9 eV, the mean ε₂, smoothed, has peaks of 9.9 at 3.6 eV, 9.6 at 4.6 eV and 6.6 at 7.6 eV.", "The mean index rises by 0.4587 from 656 to 486 nm, for an Abbe number of 4.2, which doesn't count, since the crystal absorbs at or near those wavelengths.", "Sunlight (AM1.5G) offers 15.2 mA/cm² above the band gap of 1.97 eV, of which a film 500 nm thick on a mirror, with no reflection at its front, absorbs 6.1 by direct transitions. With only the radiative loss of a perfect absorber with that gap, a film's efficiency would be 9.2%. With so indirect a gap a real film also absorbs with a phonon's help, as silicon does, and could be far more efficient.", "Spin–orbit coupling, which is left out, narrows the least direct gap by 0.07 eV, and may move the onsets by as much."]}, "run_times": {"this_property": ["HSE06 single point with band energies (8 atoms, 105 k-points, bands at 8 k-points): 49 s on 16 vCPUs (AMD EPYC).", "r²SCAN+rVV10 single point with independent-particle optics, 2 runs (8 atoms, 105 k-points): 43 s (1 k-point for the optics, 21 empty bands) and 6.8 min (49 empty bands) on 4 vCPUs (Intel Xeon 6975P-C).", "Together these used 43 vCPU-minutes."]}}